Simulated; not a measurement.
{"formula": "RbNdMo2O8", "space_group": "Pbcn", "property": "point defect", "of": {"defect": "Sm on Nd's site"}, "method": {"name": "HSE06 supercell at one k-point, with the atoms held where r²SCAN left them after a search in PBEsol, and corrected for its size, with the 4f electrons of Sm held in the core, as many as Sm³⁺ has", "program": "VASP 6.6.1, with our DFT code for the band gap and the permittivities, and pydefect 0.10.1 for the correction", "known_error": "This sort of defect wasn't checked systematically, but donors' levels deeper than 0.1 eV were 0.3 eV from measured ones on average, and anion vacancies' 0.5 eV; any level at which the 4f shell of Sm gains or loses an electron is missing, and so is any charge that needs one."}, "notes": ["An electron that might trap itself beside it wasn't sought.", "The remaining notes are on the crystal's structure and ground state.", "Nd is calculated as trivalent, with its 4f electrons held in the core, so their moment and levels are left out. Its PAW file is pslibrary's, regenerated with an added f projector that was set by agreement with VASP.", "The gap in r²SCAN is usually too narrow, but the 4f levels that are left out, above all Pr's and Tb's, can really lie inside a wide gap, and make the real one narrower still."], "caution": "Some of these results are doubtful; see the notes after them.", "values": {"stable_charges": null, "transition_levels": null}, "structure": {"cell": {"a": 5.184, "b": 19.056, "c": 8.261}, "sites": [["Rb", "4c", 0, 0.2299, 0.25], ["Nd", "4c", 0, 0.9933, 0.25], ["Mo", "8d", 0.0197, 0.3995, 0.5158], ["O", "8d", 0.1034, 0.3156, 0.9748], ["O", "8d", 0.2348, 0.4091, 0.683], ["O", "8d", 0.2205, 0.4015, 0.3431], ["O", "8d", 0.2452, 0.4629, 0.0011]], "relaxed_in": "r²SCAN", "starting_structure": "a measured one from the Crystallography Open Database"}, "ground_state": {"method": "r²SCAN", "program": "our DFT code", "energy_above_hull_meV_per_atom": 0, "magnetic_order_without_4f_moments": "none"}, "notes_on_the_results": {"notes": ["Charges from +2 to −2 were calculated, in a supercell of 96 atoms whose images lie 9.8 Å apart. There, at one mean-value k-point, away from Γ, VASP relaxed 16 defect structures with PBEsol, and then, with r²SCAN, the best at each charge that the defect held. A relaxation stops, often at its first step in the second functional, once it is predicted to gain under 4 meV more in the first or 8 meV in the second, and that gain is counted. One that runs out of steps may have up to 50 meV left. The size correction (after Kumagai and Oba) uses a static permittivity taken as 6.3 to 10.4 by axis. In our DFT code's perturbation theory with r²SCAN a polar vibration is too near zero in frequency to fix the permittivity, and that vibration is taken as real and very soft.", "VASP then ran HSE06 on two of the defect's structures and on the perfect cell, with the atoms held. Those are the states that were stable in r²SCAN or might become so, and the hybrid hasn't tested any other charge. The valence-band top is the perfect cell's highest level, moved by r²SCAN's step from its k-point to the true top, and the gap of 5.1 eV is HSE06's by our DFT code. The 4f electrons of Nd are held in the core, so any band edge, level or trapping that they would bring is left out.", "Its levels in HSE06 aren't settled, since the study in r²SCAN, with self-interaction taken out, traps a hole on it, and the hybrid binds it less than that study does, and by under 0.6 eV if at all, on a structure from that study.", "Counting from the valence-band top, the study from r²SCAN's energies, in the same gap, has (+1/0) at 0.91 eV. That study's energy at a charge of +1 isn't plain r²SCAN's, whose self-interaction tends to spread a carrier. The trapped hole's energy is taken from its orbital, as calculated in the same structure without that carrier. Not all of that study's levels are settled.", "These further numbers aren't settled. By HSE06's own states, at +1 and 0, (+1/0) lies 0.44 eV above the valence-band top."]}, "run_times": {"this_property": ["Our DFT code, r²SCAN single point (48 atoms, 12 k-points): 31 s on 4 vCPUs (AMD EPYC).", "Our DFT code, HSE06 single point with band energies (48 atoms, 8 k-points, bands at 1 k-point): 2.8 min on 32 vCPUs (AMD EPYC).", "Our DFT code, r²SCAN single point with band energies (48 atoms, 24 k-points, bands at 4 k-points): 17 s on 16 vCPUs (AMD EPYC).", "Our DFT code, r²SCAN DFPT Γ-point phonons, permittivity and Born charges with their ground state (48 atoms, 12 k-points): 29 min on 16 vCPUs (AMD EPYC).", "pydefect, finite-size charge corrections, 20 runs: 3 to 4 s each on 4 vCPUs (AMD EPYC), summing to 61 s.", "Its runs, timed or not, include those on the perfect crystal, and the semilocal search for the defect's structures."]}}